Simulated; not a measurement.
{"title": "On MnCl₂(10-14), one Mn atom takes 1 PEt₃", "sort": "ligand addition", "process": "A model of a step in thermal atomic layer etching. Materials and reagents are varied systematically, so this pair needn't be a known or workable etch.", "surface": "MnCl₂(10-14). The reacting atom is one of the top Mn atoms, chosen for its low coordination. It starts with 5 Cl as neighbours, of which no Cl is terminal.", "notation": "Each energy is that of its equation's right side less the left, so it's negative where energy is released. What isn't in square brackets is a gas. PEt₃ is triethylphosphine.", "series": [{"series": "On chlorides, heavier halides and chlorinated surfaces, a metal atom takes 1 PEt₃", "what_changes": "the surface", "here": "MnCl₂(10-14)"}, {"series": "On the (10-14) face of a dichloride of the CdCl₂ type, a metal atom takes 1 PEt₃", "what_changes": "the compound", "here": "MnCl₂"}, {"series": "On MnCl₂(10-14), one Mn atom takes 1 of a neutral base", "what_changes": "the ligand", "here": "PEt₃"}, {"series": "On MnCl₂(10-14), one Mn atom takes one PEt₃ after another", "what_changes": "their number", "here": 1}], "method": {"slab": "The slab was cut from the crystal, at r²SCAN+rVV10's lattice, as a stoichiometric and nonpolar one whose ending the learned potential PET-MAD chose. Both its sides were relaxed in r²SCAN+rVV10 before its lowest atoms were held. Its ions start in high spin, all parallel. The searches for lower electronic states keep that order, and no Hubbard U is used. For this record DFT relaxed all but the 18 held atoms of the slab's 72 (Mn₂₄Cl₄₈), in a periodic cell of 13.15 by 13.15 Å at 66° (1.58 nm²) that is 27.5 Å high.", "dft": "Plane-wave PAW DFT in our DFT code, with a cutoff of 570 eV (around which the plane waves fade out), the Γ point alone, Gaussian smearing of 0.02 eV and a dipole correction. Each gas is one molecule in a box, at the same cutoff. Structures were converged on r²SCAN+rVV10's own forces, to 0.03 eV/Å unless a doubt says otherwise, by our optimiser, in which a learned potential only chooses the next point. Each energy is then a single point with a search for lower electronic states, magnetic ones included. The values in HSE06-D3(BJ), rev-vdW-DF2, RPBE and ωB97M-V are such single points on r²SCAN+rVV10's structures, and not those methods' own minima or saddles. RPBE has no dispersion term, so can put a state that dispersion binds, as it does a large adsorbed molecule, far too high.", "search": "Each changed surface was searched with the potential PET-MAD-S 1.6, learned from r²SCAN without spin, with D3(BJ) added, in 192 to 480 relaxations from random starts, short hot dynamics, ligands placed anew and hops of anions. That potential was shown Mg in place of Mn. The lowest forms were then annealed and ranked again by a second learned potential, for further starts. Only forms in which every ligand is whole and bonded to the reacting atom, and no other metal atom has moved by over 1.6 Å, were counted. Those counts include a deeper search, from new starts and with more moves of anions, for the surface without its Mn atom and 2 Cl. The vacancy was also searched without the limit on moves, which gained 0.1 eV at most. Molecules' shapes and spins were searched with the learned potential OrbMol-v2. DFT relaxed the lowest one or few of each, and its own lowest is given. A lower form may exist.", "crystal": "The bulk crystal is MnCl₂ in the space group R-3m, relaxed in r²SCAN+rVV10, with a 7×7×7 mesh of k-points. It starts as a ferromagnet, and its largest moment in μB ends at 4.6 in HSE06-D3(BJ), 4.6 in RPBE, 4.5 in rev-vdW-DF2, 4.6 in r²SCAN+rVV10 and 4.6 in ωB97M-V."}, "known_errors": ["This sort of step hasn't been checked against measurements on surfaces.", "A search with twice the effort and another seed led DFT to a form of one of the changed surfaces over 0.1 eV lower in 11 of 46 repeated cases (by up to 1.33 eV). Those repeats were made without any deeper search. On halides, slabs with 1.5 to 2.1 times the atoms changed 12 cases' energies by 0.076 eV on average (2.1% of their mean size), and by at most 0.22. VASP, on the same structures and where it found the same total moments, changed 26 cases' energies by 0.035 eV on average (1.3% of their mean size), and by at most 0.18. A finer k-mesh changed 24 cases' energies by 0.007 eV on average (0.2% of their mean size), and by at most 0.08.", "With two or more ligands on the atom, one search alone can miss a far lower form. ", "Molecules and crystals passed our check of the changes between like cases, against measured or tabulated enthalpies, which include the vibrations that these energies lack. r²SCAN+rVV10's mean errors, with their shares of the enthalpies' mean size, were 0.17 eV (5%) for 19 sublimations of halides, 0.10 eV (9%) for 13 gaseous dimers and adducts, 0.31 eV (33%) for 9 gas reactions that each exchange two to four F for Cl (half of it from InF₃ alone) and 0.33 eV (35%) for 4 reactions that form gaseous acetylacetonates. In the first two groups its values mostly lie above the enthalpies. On r²SCAN+rVV10's structures the four shares were 4, 8, 50 and 52% in HSE06-D3(BJ); 11, 10, 39 and 46% in rev-vdW-DF2; 43, 42, 41 and 53% in RPBE; 4, 5, 35 and 24% in ωB97M-V.", "Energies are electronic ones, extrapolated to no smearing, with no zero-point, thermal or entropy terms and no spin–orbit coupling. They hold for this slab and coverage, and the slab's size wasn't varied for this case.", "These are differences between minima. No barrier was calculated, nor any decomposition of the ligands, and each gas is the one written molecule, though some would condense or form larger ones."], "values": [{"quantity": "energy to take up the last ligand", "definition": "[the starting surface] + PEt₃ → [the surface with 1 PEt₃ on its Mn atom]", "eV": {"r²SCAN+rVV10": -1.45, "HSE06-D3(BJ)": -1.54, "rev-vdW-DF2": -1.34, "RPBE": -0.41, "ωB97M-V": -1.48}, "agreement": "The 4 methods with dispersion agree on the sign, and span 0.20 eV, or 14% of r²SCAN+rVV10's value. RPBE, without dispersion, has the same sign as r²SCAN+rVV10."}, {"quantity": "energy for the atom to leave with its ligands", "definition": "[the surface with 1 PEt₃ on its Mn atom] → [the surface without its Mn atom and 2 Cl] + MnCl₂(PEt₃)", "eV": {"r²SCAN+rVV10": 2.99, "HSE06-D3(BJ)": 3.24, "rev-vdW-DF2": 2.49, "RPBE": 0.61, "ωB97M-V": 3.31}, "agreement": "The 4 methods with dispersion agree on the sign, and span 0.82 eV, or 27% of r²SCAN+rVV10's value. RPBE, without dispersion, has the same sign as r²SCAN+rVV10."}, {"quantity": "energy for the atom to leave as its plain halide", "definition": "[the starting surface] → [the surface without its Mn atom and 2 Cl] + MnCl₂", "eV": {"r²SCAN+rVV10": 2.81, "HSE06-D3(BJ)": 3.01, "rev-vdW-DF2": 2.31, "RPBE": 1.07, "ωB97M-V": 3.09}, "agreement": "The 4 methods with dispersion agree on the sign, and span 0.78 eV, or 28% of r²SCAN+rVV10's value. RPBE, without dispersion, has the same sign as r²SCAN+rVV10."}, {"quantity": "energy of the whole removal from this site", "definition": "[the starting surface] + PEt₃ → [the surface without its Mn atom and 2 Cl] + MnCl₂(PEt₃)", "eV": {"r²SCAN+rVV10": 1.54, "HSE06-D3(BJ)": 1.7, "rev-vdW-DF2": 1.14, "RPBE": 0.2, "ωB97M-V": 1.84}, "agreement": "The 4 methods with dispersion agree on the sign, and span 0.70 eV, or 45% of r²SCAN+rVV10's value. RPBE, without dispersion, has the same sign as r²SCAN+rVV10."}, {"quantity": "energy of the whole removal from the bulk crystal", "definition": "[one Mn atom's share of the bulk crystal] + PEt₃ → MnCl₂(PEt₃)", "eV": {"r²SCAN+rVV10": 1.02, "HSE06-D3(BJ)": 1.1, "rev-vdW-DF2": 0.73, "RPBE": -0.01, "ωB97M-V": 1.22}, "agreement": "The 4 methods with dispersion agree on the sign, and span 0.49 eV, or 48% of r²SCAN+rVV10's value."}], "states": {"about": "All of these are r²SCAN+rVV10's, unless a key names another method. An atom's number is its place in the cell, and a bonded neighbour is any atom within about 1.3 times the sum of the covalent radii. Atoms' moments are Hirshfeld's. A slab's gap and edges are those of the whole thin slab at its k-points, surface states and underside included, so they aren't the material's own. Where a molecule has no bound empty level, its LUMO is a state of its box. The dipole is the whole cell's, and is positive where its positive end is on top. Numbers differ from state to state. Positions are those of the reacting atom, its ligands and their bonded neighbours, or of the atoms around a vacancy, with the vacuum along +z.", "each": [{"state": "the starting surface", "formula": "Mn₂₄Cl₄₈", "bonded_neighbours_Å": {"Mn10": "Cl62 2.41, Cl61 2.41, Cl28 2.46, Cl59 2.59, Cl60 2.59"}, "bonds_that_tie_it_to_the_surface_Å": {"Mn10": [2.41, 2.41, 2.46, 2.59, 2.59]}, "bader_charges_e": {"Mn10": 1.41}, "moments_muB": {"cell": 120.0, "Mn10": 4.63, "sizes on the other Mn": "4.61 to 4.63"}, "gap_eV": {"r²SCAN+rVV10": 2.5, "HSE06-D3(BJ)": 4.2}, "band_edges_from_the_vacuum_eV": {"r²SCAN+rVV10": {"highest_filled": -6.2, "lowest_empty": -3.71}, "HSE06-D3(BJ)": {"highest_filled": -7.09, "lowest_empty": -2.89}}, "dipole_e_Å": 0.0, "positions_Å": "Mn10 12.88 0.41 13.81; Cl28 13.06 0.14 11.37; Cl59 15.41 -0.12 13.95; Cl60 12.34 -2.12 13.95; Cl61 13.61 2.65 14.31; Cl62 10.54 0.65 14.31"}, {"state": "the surface with 1 PEt₃ on its Mn atom", "formula": "Mn₂₄PC₆H₁₅Cl₄₈", "other_starts_relaxed_by_dft_lie_higher_by_eV": [0.1, 0.1], "bonded_neighbours_Å": {"Mn10": "Cl62 2.47, Cl61 2.47, Cl28 2.59, Cl60 2.70, Cl59 2.71, P73 2.56"}, "bonds_that_tie_it_to_the_surface_Å": {"Mn10": [2.47, 2.47, 2.59, 2.7, 2.71]}, "ligands'_bonds_to_metal_atoms_Å": ["PEt₃: P73–Mn10 2.56"], "rise_from_its_starting_place_Å": 0.32, "bader_charges_e": {"Mn10": 1.36, "P73": 1.56, "sum over the ligands": 0.16}, "moments_muB": {"cell": 120.0, "Mn10": 4.59, "sizes on the other Mn": "4.60 to 4.63"}, "gap_eV": {"r²SCAN+rVV10": 2.18, "HSE06-D3(BJ)": 3.77}, "band_edges_from_the_vacuum_eV": {"r²SCAN+rVV10": {"highest_filled": -5.0, "lowest_empty": -2.82}, "HSE06-D3(BJ)": {"highest_filled": -5.79, "lowest_empty": -2.02}}, "dipole_e_Å": 0.77, "positions_Å": "Mn10 12.91 0.36 14.13; Cl28 13.07 0.12 11.56; Cl59 15.58 -0.07 13.95; Cl60 12.24 -2.25 13.97; Cl61 13.63 2.73 14.17; Cl62 10.46 0.63 14.21; P73 13.23 0.06 16.65; C74 14.69 0.97 17.31; C75 14.89 0.92 18.82; C76 11.81 0.70 17.61; C77 11.58 2.20 17.42; C78 13.42 -1.65 17.28; C79 14.67 -2.35 16.77; H80 15.56 0.57 16.78; H81 14.58 2.01 16.96; H82 15.03 -0.10 19.17; H83 15.78 1.49 19.10; H84 14.04 1.35 19.35; H85 10.94 0.14 17.27; H86 11.96 0.46 18.67; H87 12.42 2.79 17.78; H88 11.42 2.45 16.37; H89 10.69 2.52 17.97; H90 13.41 -1.62 18.38; H91 12.53 -2.19 16.96; H92 15.59 -1.84 17.08; H93 14.68 -2.40 15.68; H94 14.72 -3.37 17.14"}, {"state": "PEt₃", "formula": "PC₆H₁₅", "other_starts_relaxed_by_dft_lie_higher_by_eV": [0.1], "bader_charges_e": {"P1": 1.51}}, {"state": "the surface without its Mn atom and 2 Cl", "formula": "Mn₂₃Cl₄₆", "bonded_neighbours_Å": {"Cl27": "Mn22 2.41, Mn23 2.41", "Cl58": "Mn21 2.30, Mn22 2.53", "Cl59": "Mn14 2.30, Mn23 2.53", "Mn22": "Cl27 2.41, Cl58 2.53, Cl52 2.53, Cl57 2.61, Cl48 2.61, Cl46 2.66", "Mn23": "Cl27 2.41, Cl59 2.53, Cl52 2.53, Cl44 2.61, Cl55 2.61, Cl50 2.66", "Mn21": "Cl58 2.30, Cl63 2.35, Cl57 2.43, Cl56 2.44", "Mn14": "Cl59 2.30, Cl60 2.35, Cl44 2.43, Cl45 2.44"}, "moments_muB": {"cell": 115.0, "sizes on the other Mn": "4.60 to 4.63"}, "gap_eV": {"r²SCAN+rVV10": 2.47, "HSE06-D3(BJ)": 4.17}, "dipole_e_Å": 0.17, "positions_Å": "Mn14 9.83 -2.12 13.86; Mn21 16.43 2.19 13.86; Mn22 15.44 -0.28 11.58; Mn23 12.49 -2.21 11.58; Cl27 13.07 0.13 11.41; Cl58 15.49 0.10 14.08; Cl59 12.12 -2.10 14.08"}, {"state": "MnCl₂(PEt₃)", "formula": "MnPC₆H₁₅Cl₂", "other_starts_relaxed_by_dft_lie_higher_by_eV": [0.1], "bonded_neighbours_Å": {"Mn1": "Cl2 2.22, Cl3 2.23, P4 2.52"}, "bader_charges_e": {"Mn1": 1.25, "Cl2": -0.71, "Cl3": -0.71, "P4": 1.56}, "moments_muB": {"molecule": 5.0, "Mn1": 4.59, "Cl3": 0.15, "Cl2": 0.14}, "homo_lumo_gap_eV": {"r²SCAN+rVV10": 2.7, "HSE06-D3(BJ)": 4.35}, "positions_Å": "Mn1 7.88 9.53 10.20; Cl2 6.05 8.72 9.23; Cl3 8.66 10.95 11.72; P4 10.01 8.49 9.33; C5 9.87 6.93 8.38; C6 9.08 7.11 7.08; C7 10.96 9.64 8.26; C8 12.29 9.12 7.72; C9 11.14 8.10 10.72; C10 10.46 7.26 11.80; H11 9.37 6.22 9.03; H12 10.88 6.54 8.19; H13 8.96 6.15 6.58; H14 8.09 7.52 7.29; H15 9.60 7.78 6.39; H16 10.30 9.93 7.44; H17 11.11 10.54 8.87; H18 12.97 8.86 8.53; H19 12.77 9.88 7.11; H20 12.15 8.24 7.10; H21 12.03 7.60 10.33; H22 11.45 9.07 11.13; H23 9.61 7.79 12.23; H24 10.11 6.31 11.41; H25 11.16 7.05 12.61"}, {"state": "MnCl₂", "formula": "MnCl₂", "bonded_neighbours_Å": {"Mn1": "Cl2 2.16, Cl3 2.16"}, "bader_charges_e": {"Mn1": 1.31, "Cl3": -0.66}, "moments_muB": {"molecule": 5.0, "Mn1": 4.75, "Cl2": 0.13, "Cl3": 0.13}}]}, "run_times": ["r²SCAN+rVV10 relaxation in our DFT code, with the learned potential PET-MAD choosing the steps, 6 runs (69 to 94 atoms): 179 to 206 s each on 16 vCPUs (AMD EPYC).", "r²SCAN+rVV10 single point in our DFT code, with a search for lower electronic states, 6 runs (69 to 94 atoms): 123 to 184 s each on 16 vCPUs (AMD EPYC).", "search for low forms with the learned potential PET-MAD and D3(BJ), 5 runs (69 to 94 atoms): 584 to 1,474 s each on 16 vCPUs (AMD EPYC, Intel Xeon).", "search for low forms with the learned potential PET-MAD and D3(BJ) (72 atoms): 858 s on 32 vCPUs (AMD EPYC).", "rev-vdW-DF2 single point in our DFT code, with a search for lower electronic states, 4 runs (69 to 94 atoms): 45 to 61 s each on 16 vCPUs (AMD EPYC).", "RPBE single point in our DFT code, with a search for lower electronic states, 4 runs (69 to 94 atoms): 33 to 42 s each on 16 vCPUs (AMD EPYC).", "HSE06-D3(BJ) single point in our DFT code, with a search for lower electronic states, 3 runs (69 to 72 atoms): 20 to 24 s each on one H200.", "ωB97M-V single point in our DFT code, with a search for lower electronic states, 3 runs (69 to 94 atoms): 53 to 79 s each on one H200.", "anneals by molecular dynamics, and relaxations with a learned potential, and not DFT, 3 runs (69 to 94 atoms): 96 to 120 s each on one shared H100.", "HSE06-D3(BJ) single point in our DFT code, with a search for lower electronic states (94 atoms): 28 s on one H100.", "search for a molecule's low forms with the learned potential OrbMol-v2, 3 runs (3 to 25 atoms): 24 to 121 s each on 8 vCPUs (AMD EPYC, Intel Xeon).", "r²SCAN+rVV10 relaxation of a molecule in our DFT code, with the learned potential OrbMol-v2 choosing the steps, 5 runs (3 to 25 atoms): 30 to 130 s each on 16 vCPUs (AMD EPYC).", "r²SCAN+rVV10 single point of a molecule in our DFT code, with a search for lower electronic states, 3 runs (3 to 22 atoms): 61 to 63 s each on 8 vCPUs (AMD EPYC).", "rev-vdW-DF2 single point of a molecule in our DFT code, with a search for lower electronic states, 2 runs (3 to 22 atoms): 35 to 40 s each on 8 vCPUs (AMD EPYC).", "RPBE single point of a molecule in our DFT code, with a search for lower electronic states, 2 runs (3 to 22 atoms): 18 to 20 s each on 8 vCPUs (AMD EPYC).", "HSE06-D3(BJ) single point of a molecule in our DFT code, with a search for lower electronic states, 2 runs (3 to 22 atoms): 15 s each on one H200.", "ωB97M-V single point of a molecule in our DFT code, with a search for lower electronic states, 2 runs (3 to 22 atoms): 21 to 23 s each on one H200.", "ωB97M-V single point in our DFT code, with a search for lower electronic states (69 atoms): 72 s on one H100.", "r²SCAN+rVV10 single point of a molecule in our DFT code, with a search for lower electronic states, 2 runs (25 atoms): 164 to 282 s each on 16 vCPUs (Intel Xeon 6975P-C, Intel Xeon Platinum 8259CL).", "rev-vdW-DF2 single point of a molecule in our DFT code, with a search for lower electronic states (25 atoms): 55 s on 16 vCPUs (AMD EPYC).", "RPBE single point of a molecule in our DFT code, with a search for lower electronic states (25 atoms): 104 s on 16 vCPUs (Intel Xeon).", "HSE06-D3(BJ) single point of a molecule in our DFT code, with a search for lower electronic states (25 atoms): 144 s on 16 vCPUs (AMD EPYC 9755).", "a run of our DFT code that needed more memory (25 atoms): 425 s on 16 vCPUs (Intel Xeon 6975P-C).", "ωB97M-V single point of a molecule in our DFT code, with a search for lower electronic states (25 atoms): 241 s on 32 vCPUs (AMD EPYC).", "r²SCAN+rVV10 single point of the bulk crystal in our DFT code, with a search for lower electronic states (3 atoms): 7 s on 16 vCPUs (AMD EPYC).", "rev-vdW-DF2 single point of the bulk crystal in our DFT code, with a search for lower electronic states (3 atoms): 6 s on 16 vCPUs (AMD EPYC).", "RPBE single point of the bulk crystal in our DFT code, with a search for lower electronic states (3 atoms): 6 s on 16 vCPUs (AMD EPYC).", "HSE06-D3(BJ) single point of the bulk crystal in our DFT code, with a search for lower electronic states (3 atoms): 14 s on one H100.", "ωB97M-V single point of the bulk crystal in our DFT code, with a search for lower electronic states (3 atoms): 23 s on one H200."]}